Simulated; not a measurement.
{"formula": "CsYBe2Cl8", "space_group": "R-3", "property": "effective masses", "method": {"name": "r²SCAN+rVV10 without spin–orbit coupling or phonons, as the bare bands' conductivity masses, averaged over each edge's carriers at 300 K", "program": "The DFT code and BoltzTraP2 26.3.1"}, "notes": ["A carrier's mass is the harmonic mean over directions.", "The distance to the next band is the least at one k-point, among the states within 0.1 eV of the edge.", "Spin–orbit coupling splits a degenerate valence top, and can make the holes' density-of-states mass lighter.", "Values are capped at 50 mₑ. A heavier mass is only rough, and the interpolation's noise can make it far too light.", "Coordinates of k are in the reciprocal axes of the conventional cell.", "The remaining notes are on the crystal's structure and ground state.", "The gap of a halide in r²SCAN+rVV10 is typically 25 to 35% too narrow, by our tests."], "caution": "Some of these results are doubtful; see the notes after them.", "values": {"electron_mass_mₑ": 3.8, "electron_masses_by_direction_mₑ": {"in the ab plane": 2.7, "along c": 27}, "electron_density_of_states_mass_mₑ": 9.3, "effective_density_of_conduction_states_at_300_K_per_cm3": 7.2e+20, "conduction_bottom_at": "zone-boundary point k = (0, 0.5, 1)", "distance_to_the_next_conduction_band_eV": 0.0, "hole_mass_mₑ": 8.3, "hole_masses_by_direction_mₑ": {"in the ab plane": 5.7, "along c": "over 50"}, "hole_density_of_states_mass_mₑ": 14, "effective_density_of_valence_states_at_300_K_per_cm3": 1.3e+21, "valence_top_at": "Γ", "distance_to_the_next_valence_band_eV": 0.0}, "structure": {"cell": {"a": 6.188, "c": 27.311}, "sites": [["Cs", "3a", 0, 0, 0], ["Y", "3b", 0, 0, 0.5], ["Be", "6c", 0, 0, 0.2502], ["Cl", "6c", 0, 0, 0.3209], ["Cl", "18f", -0.0051, 0.3102, 0.2231]], "relaxed_in": "r²SCAN+rVV10", "starting_structure": "a calculated one from the Alexandria database"}, "ground_state": {"method": "r²SCAN+rVV10", "program": "dft", "energy_above_hull_meV_per_atom": 28, "magnetic_order": "none"}, "notes_on_the_results": {"notes": ["Holes, whose edge lies at Γ: 5.67 mₑ in the ab plane and 92 along c, with a harmonic mean of 8.25. Their density-of-states mass, with all bands and valleys, is 14.1 mₑ. Two bands meet at the edge, to within 5 meV.", "The remaining notes are on the crystal's structure and ground state.", "The crystal's relaxation moved far from the starting structure."], "on_the_method": {"known_error": "We have no test on bands as narrow as its electrons' and holes', whose masses depend strongly on the functional, and whose real carriers often hop as small polarons."}}, "run_times": {"this_property": ["r²SCAN+rVV10 single point with band energies, 5 runs (12 atoms, 32 k-points): from 7 s (bands at 35 k-points) to 19 s (bands at 320 k-points) on 16 vCPUs (Intel Xeon), summing to 67 s.", "BoltzTraP2, band interpolation and Boltzmann transport (12 atoms, 6 bands, 531 irreducible k-points): 7 s on 4 vCPUs (AMD EPYC).", "Together these used 18 vCPU-minutes."]}}